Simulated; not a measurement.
{"formula": "TbGa6", "space_group": "P4/nbm", "property": "shifts of the vibrations at Γ with pressure", "method": {"name": "harmonic modes at Γ, from force constants by perturbation theory in r²SCAN, in cells with 2% less and more volume, with the shape and atoms relaxed", "program": "Our DFT code, with our own scripts for the modes and their slopes", "known_error": "In our only test on a metal, Sb, the slope was nearly twice the measured one, while in 14 insulators without moments, half of 62 measured slopes, all under 10 cm⁻¹ per GPa, were met within 0.4."}, "notes": ["A Grüneisen parameter is −d ln ν/d ln V, and a slope is that times the frequency over the bulk modulus, both at zero pressure and 0 K.", "A line whose frequency is imaginary or zero is given no shift.", "Under 50 cm⁻¹ neither a Grüneisen parameter nor a slope counts as a value, since a small error in the forces can change them much.", "In our tests, two codes' Grüneisen parameters differed by up to 0.15 for lines above 170 cm⁻¹, and mostly by up to 0.4 for those from 90 to 150, and none under 90 was compared. For a line near 90 cm⁻¹ that pressure softens fast, they were −5.9 and −4.4.", "A negative frequency is an imaginary one.", "The k-points can move a metal's low modes far: in our tests a denser mesh raised one by half in one metal, and made a large imaginary one real in another.", "Our tests of these vibrations against measurement had no crystal with a partly filled 4f shell in the core.", "The remaining notes are on the crystal's structure and ground state.", "Tb is calculated as trivalent, with its 4f electrons held in the core, so their moment and levels are left out. Its PAW file is pslibrary's, regenerated with an added f projector that was set by agreement with VASP."], "caution": "Some of these results are doubtful; see the notes after them.", "values": {"highest_mode_slope_cm-1_per_GPa": null, "highest_mode_gruneisen_parameter": null, "least_gruneisen_parameter_of_modes_from_50_cm-1": null, "modes": [{"frequency_cm-1": -23, "symmetry": "A2u", "allowed_in": "infrared", "gruneisen_parameter": null, "slope_cm-1_per_GPa": null, "kinetic_energy_and_motion": "Ga 98%"}, {"frequency_cm-1": -23, "symmetry": "Eg", "allowed_in": "Raman", "gruneisen_parameter": null, "slope_cm-1_per_GPa": null, "kinetic_energy_and_motion": "Ga 97%"}, {"frequency_cm-1": 46, "symmetry": "Eu", "allowed_in": "infrared", "gruneisen_parameter": null, "slope_cm-1_per_GPa": null, "kinetic_energy_and_motion": "Ga 88%"}, {"frequency_cm-1": 57, "symmetry": "A1g", "allowed_in": "Raman", "gruneisen_parameter": null, "slope_cm-1_per_GPa": null, "kinetic_energy_and_motion": "Ga 100%"}, {"frequency_cm-1": 65, "symmetry": "Eg", "allowed_in": "Raman", "gruneisen_parameter": null, "slope_cm-1_per_GPa": null, "kinetic_energy_and_motion": "Ga 100%"}, {"frequency_cm-1": 67, "symmetry": "B2g", "allowed_in": "Raman", "gruneisen_parameter": null, "slope_cm-1_per_GPa": null, "kinetic_energy_and_motion": "Ga 99%"}, {"frequency_cm-1": 81, "symmetry": "A2g", "allowed_in": "neither Raman nor infrared", "gruneisen_parameter": null, "slope_cm-1_per_GPa": null, "kinetic_energy_and_motion": "Ga 100%"}, {"frequency_cm-1": 94, "symmetry": "Eg", "allowed_in": "Raman", "gruneisen_parameter": null, "slope_cm-1_per_GPa": null, "kinetic_energy_and_motion": "Tb 91%"}, {"frequency_cm-1": 95, "symmetry": "B1u", "allowed_in": "neither Raman nor infrared", "gruneisen_parameter": null, "slope_cm-1_per_GPa": null, "kinetic_energy_and_motion": "Ga 100%"}, {"frequency_cm-1": 99, "symmetry": "B2g", "allowed_in": "Raman", "gruneisen_parameter": null, "slope_cm-1_per_GPa": null, "kinetic_energy_and_motion": "Tb 95%"}, {"frequency_cm-1": 101, "symmetry": "Eu", "allowed_in": "infrared", "gruneisen_parameter": null, "slope_cm-1_per_GPa": null, "kinetic_energy_and_motion": "Ga 84%, Tb 16%"}, {"frequency_cm-1": 107, "symmetry": "Eu", "allowed_in": "infrared", "gruneisen_parameter": null, "slope_cm-1_per_GPa": null, "kinetic_energy_and_motion": "Ga 59%, Tb 41%"}, {"frequency_cm-1": 121, "symmetry": "A2u", "allowed_in": "infrared", "gruneisen_parameter": null, "slope_cm-1_per_GPa": null, "kinetic_energy_and_motion": "Tb 67%, Ga 33%"}, {"frequency_cm-1": 125, "symmetry": "B2u", "allowed_in": "neither Raman nor infrared", "gruneisen_parameter": null, "slope_cm-1_per_GPa": null, "kinetic_energy_and_motion": "Ga 100%"}, {"frequency_cm-1": 127, "symmetry": "B1g", "allowed_in": "Raman", "gruneisen_parameter": null, "slope_cm-1_per_GPa": null, "kinetic_energy_and_motion": "Ga 100%"}, {"frequency_cm-1": 128, "symmetry": "B1u", "allowed_in": "neither Raman nor infrared", "gruneisen_parameter": null, "slope_cm-1_per_GPa": null, "kinetic_energy_and_motion": "Ga 100%"}, {"frequency_cm-1": 142, "symmetry": "A1u", "allowed_in": "neither Raman nor infrared", "gruneisen_parameter": null, "slope_cm-1_per_GPa": null, "kinetic_energy_and_motion": "Ga 100%"}, {"frequency_cm-1": 157, "symmetry": "Eg", "allowed_in": "Raman", "gruneisen_parameter": null, "slope_cm-1_per_GPa": null, "kinetic_energy_and_motion": "Ga 95%"}, {"frequency_cm-1": 175, "symmetry": "Eu", "allowed_in": "infrared", "gruneisen_parameter": null, "slope_cm-1_per_GPa": null, "kinetic_energy_and_motion": "Ga 99%"}, {"frequency_cm-1": 181, "symmetry": "A2u", "allowed_in": "infrared", "gruneisen_parameter": null, "slope_cm-1_per_GPa": null, "kinetic_energy_and_motion": "Ga 96%"}, {"frequency_cm-1": 193, "symmetry": "A2g", "allowed_in": "neither Raman nor infrared", "gruneisen_parameter": null, "slope_cm-1_per_GPa": null, "kinetic_energy_and_motion": "Ga 100%"}, {"frequency_cm-1": 197, "symmetry": "Eu", "allowed_in": "infrared", "gruneisen_parameter": null, "slope_cm-1_per_GPa": null, "kinetic_energy_and_motion": "Ga 98%"}, {"frequency_cm-1": 198, "symmetry": "Eg", "allowed_in": "Raman", "gruneisen_parameter": null, "slope_cm-1_per_GPa": null, "kinetic_energy_and_motion": "Ga 99%"}, {"frequency_cm-1": 226, "symmetry": "A1g", "allowed_in": "Raman", "gruneisen_parameter": null, "slope_cm-1_per_GPa": null, "kinetic_energy_and_motion": "Ga 100%"}, {"frequency_cm-1": 233, "symmetry": "B2g", "allowed_in": "Raman", "gruneisen_parameter": null, "slope_cm-1_per_GPa": null, "kinetic_energy_and_motion": "Ga 97%"}, {"frequency_cm-1": 239, "symmetry": "Eg", "allowed_in": "Raman", "gruneisen_parameter": null, "slope_cm-1_per_GPa": null, "kinetic_energy_and_motion": "Ga 99%"}, {"frequency_cm-1": 265, "symmetry": "A1u", "allowed_in": "neither Raman nor infrared", "gruneisen_parameter": null, "slope_cm-1_per_GPa": null, "kinetic_energy_and_motion": "Ga 100%"}, {"frequency_cm-1": 267, "symmetry": "A1g", "allowed_in": "Raman", "gruneisen_parameter": null, "slope_cm-1_per_GPa": null, "kinetic_energy_and_motion": "Ga 100%"}], "bulk_modulus_GPa": 70, "percent_change_of_axes_for_1_percent_of_volume": {"a": 0.4, "c": 0.2}}, "structure": {"origin_choice": 2, "cell": {"a": 5.93, "c": 7.512}, "sites": [["Tb", "2c", 0.75, 0.25, 0], ["Ga", "4g", 0.25, 0.25, 0.1611], ["Ga", "8m", 0.0614, 0.9386, 0.349]], "relaxed_in": "r²SCAN", "starting_structure": "a calculated one from the Materials Project"}, "ground_state": {"method": "r²SCAN", "program": "our DFT code", "energy_above_hull_meV_per_atom": 0, "magnetic_order_without_4f_moments": "none"}, "notes_on_the_results": {"notes": ["If it's really a metal, free electrons largely hide the infrared lines.", "An imaginary frequency means that in r²SCAN the crystal would distort along that vibration. Moving the atoms along the vibration at 23i cm⁻¹ would lower the space group to P4bm.", "No shift counts as a value, since the structure is unstable as calculated.", "Its harmonic spectrum, by frozen waves, has a mode of 24i cm⁻¹ at Γ, so the crystal may distort at 0 K, and all of this is for the undistorted structure."]}, "run_times": {"this_property": ["Our DFT code, r²SCAN relaxation in a fixed cell, 5 runs (14 atoms, 360 k-points): from 12 s (1 step) to 26 s (4 steps) on 16 vCPUs, summing to 92 s.", "Our DFT code, r²SCAN DFPT Γ-point phonons with their ground state, 3 runs (14 atoms, 360 k-points): 19 to 25 min each on 16 vCPUs (Intel Xeon), summing to 65 min.", "Together these used 18 vCPU-hours."]}}